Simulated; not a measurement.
{"title": "HCl breaking the Ge–Si back bond of (*Si)₂GeCl₂, on Si₀.₅Ge₀.₅(100)-(2×1), with one Cl on each dimer atom (after 1 HCl), at site 2", "sort": "cleavage of a back bond", "process": "chemical etching, by neutral molecules or atoms in a vacuum, with no ions, light or solvent", "equation": "(*Si)₂GeCl₂ + HCl(g) → (*Si)GeCl₃ + *SiH", "notation": "A star marks an atom that is bound to the rest of the solid, a dot a dangling bond, and (g) one molecule or atom in the gas.", "surface": "Si₀.₅Ge₀.₅(100)-(2×1), with one Cl on each dimer atom. The surface had already been through (*Si)₂(*SiCl)GeCl + HCl(g) → (*Si)₂GeCl₂ + *SiHCl. Each earlier step gave the lowest such product that a search found, whatever its barrier.", "molecules": ["HCl, hydrogen chloride"], "series": [{"series": "A molecule breaks one of a surface atom's bonds (the etchant: HCl; the proton's relay: none; the atom's end groups: Cl₂; the atom's bonds to the solid: 2; the earlier steps: 1 × HCl; the kind of bond: one to the solid)", "what_changes": "the surface and its site, and where an atom has unlike bonds the one that breaks", "here": "Si₀.₅Ge₀.₅(100)-(2×1), with one Cl on each dimer atom; site 2; (*Si)₂GeCl₂; bond to *Si (a back bond)"}, {"series": "A molecule breaks one of a surface atom's bonds (the etchant: HCl; the proton's relay: none; the surface: Si₀.₅Ge₀.₅(100)-(2×1), with one Cl on each dimer atom; the site: 2; the atom's end groups at first: Cl; the kind of bond: one to the solid; the earlier steps' gas: HCl)", "what_changes": "the number of earlier steps on that atom, and where an atom has unlike bonds the one that breaks", "here": "1, (*Si)₂GeCl₂, bond to *Si (a back bond)"}], "method": {"slab": "The slab was cut from the bulk crystal, with 7 atomic layers and an H-capped back. The lowest 2 layers and their H are held. For this record DFT relaxed all but the 32 held atoms of the slab's 82 (Ge₂₈Si₂₈H₁₇Cl₉), in a periodic cell of 11.07 by 11.07 Å at 90° (1.22 nm²) that is 27.5 Å high. The cell's sides and the held atoms' places were set beforehand, with our DFT code, another plane-wave PAW code.", "dft": "Plane-wave PAW DFT in VASP 6.6.1, with a cutoff of 500 eV, a 2×2 mesh of k-points shifted from Γ by 0.5 and 0.5 of a step, Gaussian smearing of 0.01 eV and a dipole correction. Each gas is one molecule in a box, at the same cutoff. The PAW datasets are VASP's Cl_h, Ge_GW, Ge_d, H_GW and Si, whose projectors are applied in real space on slabs. Of an element's two, the one with the d shell as valence is for its atoms in the bonds that the search named, those that leave, those bound to N, O or F before the step, and a gas's. Structures were converged on r²SCAN+rVV10's own forces, to 0.03 eV/Å unless a doubt says otherwise, by our optimiser, in which a learned potential only chooses the next point. A few later relaxations took BFGS steps instead. Each energy is then a single point from a fresh start, with its total moment held at a whole number. Where a closed shell on a slab had orbitals that polarise easily, or a narrow gap, a start with opposed moments was tried too, and a triplet if that won, if the gap was narrow or, in r²SCAN+rVV10, if one atom had filled and empty levels close together. A molecule with a small gap was tried at other total moments. Other methods began from r²SCAN+rVV10's moments, and on a slab kept an open shell's total. The lowest state is given, and that search can miss a lower one. The values in HSE06-D3(BJ), rev-vdW-DF2 and RPBE are such single points on r²SCAN+rVV10's structures, and not those methods' own minima or saddles. RPBE has no dispersion term, so can put a state that dispersion binds, as it does a large adsorbed molecule, far too high. Short launches in RPBE start each run, seed its spins, and print the charges of r²SCAN+rVV10's orbitals, which they then hold still. Their energies and forces, of which VASP can warn, aren't used. HSE06's exact exchange is on VASP's coarser grid (PRECFOCK = Fast), which by an estimate puts about 1% of such cases off by 0.02 to 0.05 eV, or over 10% of a small value.", "search": "Paths were searched with the potential PET-MAD (PET-MAD-S 1.6, learned from r²SCAN without spin), with D3(BJ) added. From 2 choices of reacting atoms it relaxed 97 poses with the bonds half made, tried to climb from 3 of them to saddles, and drove the bonds from 10 other starts, and found 8 paths, repeats included. 6 of the lowest paths were then tried in DFT. The record gives one that runs downhill from the gas if there is one, and otherwise the lowest, preferring those without side reactions. Each saddle has a negative curvature in DFT, and was followed down on both sides. A lower path, or another reaction altogether, may exist. Any barrier between the gas and the path's start wasn't searched for in DFT. Beside those counts, a second search from 23 new starts, with another learned potential, offered DFT two further paths. The lowest product was also sought by a second search, from new starts. DFT also relaxed another form of the surface before the step, which was built by exchanging the places of unlike groups on one or two atoms.", "clusters": "A value “on a cluster” is the slab's in HSE06-D3(BJ), plus the named method's less HSE06-D3(BJ)'s on H13Cl3GeSi5, which is cut from each structure around the reacting atoms, with H on its 12 cut bonds. A gas is its own cluster. Those runs are PySCF's, all-electron and scalar-relativistic (X2C), with density fitting and no counterpoise correction. The functionals are in x2c-TZVPPall with added diffuse functions, and the VV10 and rVV10 terms are evaluated on densities that were converged without them. CCSD(T) is on restricted Hartree–Fock orbitals in x2c-TZVPPall, with a frozen core, and without the empty natural orbitals that MP2 and HSE06 hardly fill. MP2 adds those orbitals and the step to x2c-QZVPPall with diffuse functions, without extrapolating. Whatever the cluster leaves out, such as most of a molecule's binding by dispersion, stays the hybrid's. As a test of the cut, the change from r²SCAN+rVV10 to HSE06-D3(BJ) in the barrier differs by 0.03 eV between cluster and slab, or 1% of that value. In six steps of deposition, ωB97M-V's values on a cluster lay a mean 0.07 eV (6%) from its values on the whole slab in our DFT code, mostly binding more, and 0.19 eV (25%) for one adsorption.", "zero_point_terms": "They are harmonic, from the vibrations of 10 atoms at and around the reacting bonds, with all the others held. DFT's are from central differences of 0.03 Å, which soften the turning of an X–H, so that a free H₂'s or HF's reads up to about 200i cm⁻¹. "}, "known_errors": ["Where 17 saddles from the same search were set against experiments, mostly for small molecules on silicon and metals, r²SCAN+rVV10's energy from the gas was off by 0.38 eV on average (70% of their mean size), and too low in 16. Against seven measured activation energies of eliminations from silanes, halodisilanes and germanes in the gas, r²SCAN+rVV10 with zero-point terms was off by 0.18 eV on average (8%), and missed our mark on the changes between like reactions (0.28 eV off, or about 100% of their mean size). On those molecules ωB97M-V (7%) and CCSD(T) (5%) met our marks. The highest step of one atom's removal didn't predict the measured activation energies of eight whole etches of Si and SiO₂, and missed our mark. Three of those, all by halogens or their atoms, had a stage for which no path to a stable product was found, and the other five were off by 0.8 eV on average (about 80%). These checks, and any counts of repeated searches, are from calculations in our DFT code, another code. The quickest 26 of 28 steps that were searched afresh in both codes had the same sort of outcome, though in one a search found only a part of the path. Their r²SCAN+rVV10 barriers and other energies differed by a mean 0.018 eV (under 2%), and by at most 0.05 eV but for two reaction energies (0.13 and 0.28 eV), whose searches probably found different products. The other 2 weren't compared.", "In a random 44 steps with a whole barrier, a harder search from another seed moved that by a mean 0.04 eV (3%), and lowered no highest saddle by over 0.05 eV, but in two it found only a barrier 0.3 or 0.5 eV (5 or 48%) higher. Of eight with a partial or stray path, it lowered one by 1.05 eV (75% of those barriers' mean). Of 11 with no barrier, it gave a saddle in one. ", "Energies are electronic ones, extrapolated to no smearing, with no zero-point, thermal or entropy terms and no spin–orbit coupling. They hold for this slab and coverage, and the slab's size wasn't varied for this case.", "A surface that earlier steps prepared may not be in its lowest form. "], "doubts": ["The alloy is one random arrangement, with each layer half Ge and every dimer Si–Ge, whereas Ge gathers at a real face.", "Some of these results are doubtful; see the notes after them."], "reacting_bonds": {"mechanism_searched": "The reacting Ge atom gains Cl, and the Si atom from which it parts gains H.", "site_and_mechanism": "directly", "bonds_to_form": ["Ge50–Cl83", "Si42–H84"], "bonds_to_break": ["Cl83–H84", "Ge50–Si42"]}, "outcome": "One saddle was found on the path.", "values": [{"quantity": "barrier", "definition": "The energy of the saddle less that of the path's start.", "eV": {"r²SCAN+rVV10": 1.78, "CCSD(T) on a cluster": 2.29, "HSE06-D3(BJ)": 1.93, "rev-vdW-DF2": 1.61, "RPBE": 2.1, "ωB97M-V on a cluster": 2.23}, "agreement": "The slab's 3 methods with dispersion span 0.32 eV, or 18% of r²SCAN+rVV10's value.", "zero_point_term_to_add_eV": {"r²SCAN+rVV10": -0.07}}, {"quantity": "saddle's energy from the gas", "definition": "The energy of the saddle less that of the reactants apart. It's negative where the saddle lies below the gas's level.", "eV": {"r²SCAN+rVV10": 1.57, "CCSD(T) on a cluster": 2.11, "HSE06-D3(BJ)": 1.72, "rev-vdW-DF2": 1.42, "RPBE": 2.15, "ωB97M-V on a cluster": 2.04}, "agreement": "The slab's 3 methods with dispersion agree on the sign, and span 0.30 eV, or 19% of r²SCAN+rVV10's value. RPBE, without dispersion, has the same sign as r²SCAN+rVV10.", "zero_point_term_to_add_eV": {"r²SCAN+rVV10": -0.05}}, {"quantity": "reverse barrier", "definition": "The energy of the saddle less that of the path's end.", "eV": {"r²SCAN+rVV10": 2.0, "CCSD(T) on a cluster": 2.4, "HSE06-D3(BJ)": 2.0, "rev-vdW-DF2": 1.79, "RPBE": 1.85, "ωB97M-V on a cluster": 2.42}, "agreement": "The slab's 3 methods with dispersion span 0.21 eV, or 10% of r²SCAN+rVV10's value.", "zero_point_term_to_add_eV": {"r²SCAN+rVV10": -0.11}}, {"quantity": "largest rise", "definition": "Each method's own largest rise from one state to a later one, between the reactants and the products, among the states that it calculated. In r²SCAN+rVV10 it's from the path's start to the saddle.", "eV": {"r²SCAN+rVV10": 1.78, "CCSD(T) on a cluster": 2.29, "HSE06-D3(BJ)": 1.93, "rev-vdW-DF2": 1.61, "RPBE": 2.15, "ωB97M-V on a cluster": 2.23}, "agreement": "The slab's 3 methods with dispersion span 0.32 eV, or 18% of r²SCAN+rVV10's value.", "zero_point_term_to_add_eV": {"r²SCAN+rVV10": -0.07}}, {"quantity": "adsorption energy", "definition": "The energy of the path's start less that of the reactants apart. It's negative where the gas binds, before it reacts. Only places near the reacting sites were searched.", "eV": {"r²SCAN+rVV10": -0.21, "CCSD(T) on a cluster": -0.18, "HSE06-D3(BJ)": -0.21, "rev-vdW-DF2": -0.19, "RPBE": 0.05, "ωB97M-V on a cluster": -0.19}, "agreement": "The slab's 3 methods with dispersion agree on the sign, and span 0.02 eV, or 10% of r²SCAN+rVV10's value. RPBE, without dispersion, has the opposite sign to r²SCAN+rVV10.", "zero_point_term_to_add_eV": {"r²SCAN+rVV10": 0.02}}, {"quantity": "reaction energy"}, {"quantity": "reaction energy, from a lower form of the surface"}], "rate_constants": {"about": "log₁₀ of rates in s⁻¹ over one saddle at one site, by harmonic transition-state theory. Each takes its method's energies, and r²SCAN+rVV10's quantum vibrations of the atoms that the zero-point terms cover, with those under 50 cm⁻¹ raised to that. The spread is that of the methods with dispersion. It isn't the whole error, since tunnelling, other paths, anharmonic motion and the other atoms' entropy are left out. None is given where a barrier is too low for the theory, or from a molecule that the method binds by under 3kT. They haven't been checked against measurements, and aren't rates of growth or etching.", "tables": [{"of": "From the gas over the saddle. It's for a free site and an ideal gas at 1 Torr, and holds while adsorbed molecules mostly desorb again. None is given where they would mostly fill the site.", "rates": [{"celsius": 25, "log10_per_second": {"r²SCAN+rVV10": -23.1, "CCSD(T) on a cluster": -32.2, "HSE06-D3(BJ)": -25.6, "rev-vdW-DF2": -20.5, "RPBE": -32.9, "ωB97M-V on a cluster": -31.0}, "spread_in_decades": 11.7}, {"celsius": 250, "log10_per_second": {"r²SCAN+rVV10": -12.0, "CCSD(T) on a cluster": -17.2, "HSE06-D3(BJ)": -13.5, "rev-vdW-DF2": -10.5, "RPBE": -17.6, "ωB97M-V on a cluster": -16.5}, "spread_in_decades": 6.7}, {"celsius": 600, "log10_per_second": {"r²SCAN+rVV10": -6.0, "CCSD(T) on a cluster": -9.1, "HSE06-D3(BJ)": -6.8, "rev-vdW-DF2": -5.1, "RPBE": -9.3, "ωB97M-V on a cluster": -8.7}, "spread_in_decades": 4.0}]}, {"of": "From the path's start over the saddle. The molecule can desorb instead, so this doesn't rank gases by how readily they react.", "rates": [{"celsius": 25, "log10_per_second": {"r²SCAN+rVV10": -17.4, "CCSD(T) on a cluster": -26.1, "HSE06-D3(BJ)": -20.0, "rev-vdW-DF2": -14.6, "RPBE": null, "ωB97M-V on a cluster": -25.1}, "spread_in_decades": 11.5}, {"celsius": 250, "log10_per_second": {"r²SCAN+rVV10": -5.2, "CCSD(T) on a cluster": -10.1, "HSE06-D3(BJ)": -6.7, "rev-vdW-DF2": -3.6, "RPBE": null, "ωB97M-V on a cluster": -9.5}, "spread_in_decades": 6.5}]}, {"of": "Backwards from the path's end over the saddle.", "rates": [{"celsius": 25, "log10_per_second": {"r²SCAN+rVV10": -19.2, "CCSD(T) on a cluster": -26.0, "HSE06-D3(BJ)": -19.3, "rev-vdW-DF2": -15.8, "RPBE": -16.7, "ωB97M-V on a cluster": -26.3}, "spread_in_decades": 10.5}, {"celsius": 250, "log10_per_second": {"r²SCAN+rVV10": -5.3, "CCSD(T) on a cluster": -9.2, "HSE06-D3(BJ)": -5.4, "rev-vdW-DF2": -3.3, "RPBE": -3.8, "ωB97M-V on a cluster": -9.3}, "spread_in_decades": 6.0}, {"celsius": 600, "log10_per_second": {"r²SCAN+rVV10": 2.1, "CCSD(T) on a cluster": -0.2, "HSE06-D3(BJ)": 2.1, "rev-vdW-DF2": 3.3, "RPBE": 3.0, "ωB97M-V on a cluster": -0.3}, "spread_in_decades": 3.6}]}]}, "notes": ["A separate search over sites and conformers found no product of this equation alone that lies more than 0.05 eV below this path's."], "states": {"about": "All of these are r²SCAN+rVV10's, unless a key names another method. An atom's number is its place in the cell, and a bonded neighbour is any atom within about 1.3 times the sum of the covalent radii, which at a saddle can be a mere contact. Energies count from the surface before the step, with any arriving gas far away. An imaginary wavenumber is from DFT's curvature along a direction that the optimiser's model gave, so its size is roughly a lower limit. Stiff vibrations are the harmonic ones above 1300 cm⁻¹, of the atoms around the reacting bonds alone. A slab's gap and edges are those of the whole thin slab at its k-points, surface states and underside included, so they aren't the material's own. Those points omit Γ, so they can overstate even the slab's gap, and serve only to compare states. Where a molecule has no bound empty level, its LUMO is a state of its box. The dipole is the whole cell's, and is positive where its positive end is on top. Bader's charges are left out where their basins were doubtful, and on a slab with covalent bonds between like atoms, where their signs can mislead. Hirshfeld's are on another scale, and are usually several times smaller. ", "in_order": [{"state": "the surface before the step", "is": "a minimum", "lengths_Å": {"Ge50–Si42": 2.43}, "bonded_neighbours_Å": {"Si42": "Si49 2.35, Si37 2.37, Si34 2.40, Ge50 2.43", "Ge50": "Cl81 2.17, Cl74 2.19, Si47 2.41, Si42 2.43"}, "hirshfeld_charges_e": {"Si42": 0.0, "Ge50": 0.2}, "gap_eV": {"r²SCAN+rVV10": 1.47, "HSE06-D3(BJ)": 1.89}, "band_edges_from_the_vacuum_eV": {"r²SCAN+rVV10": {"highest_filled": -6.32, "lowest_empty": -4.85}, "HSE06-D3(BJ)": {"highest_filled": -6.61, "lowest_empty": -4.72}}, "dipole_e_Å": -0.92}, {"state": "the arriving gas", "is": "a molecule of HCl", "lengths_Å": {"Cl83–H84": 1.28}, "stiff_vibrations_per_cm": [2979], "bonded_neighbours_Å": {"Cl83": "H84 1.28", "H84": "Cl83 1.28"}, "hirshfeld_charges_e": {"Cl83": -0.11, "H84": 0.11}, "homo_lumo_gap_eV": {"r²SCAN+rVV10": 7.79, "HSE06-D3(BJ)": 8.3}}, {"state": "the path's start", "is": "a minimum", "energy_eV": -0.21, "lengths_Å": {"Ge50–Cl83": 4.88, "Si42–H84": 5.01, "Cl83–H84": 1.28, "Ge50–Si42": 2.42}, "stiff_vibrations_per_cm": [2868], "bonded_neighbours_Å": {"Si42": "Si49 2.35, Si37 2.37, Si34 2.40, Ge50 2.42", "Ge50": "Cl74 2.19, Cl81 2.19, Si47 2.41, Si42 2.42", "Cl83": "H84 1.28", "H84": "Cl83 1.28"}, "hirshfeld_charges_e": {"Si42": 0.0, "Ge50": 0.2, "Cl83": -0.12, "H84": 0.06}, "gap_eV": {"r²SCAN+rVV10": 1.47, "HSE06-D3(BJ)": 1.89}, "dipole_e_Å": -1.08}, {"state": "the saddle", "is": "a saddle", "energy_eV": 1.57, "lengths_Å": {"Ge50–Cl83": 2.51, "Si42–H84": 1.96, "Cl83–H84": 1.43, "Ge50–Si42": 3.22}, "angles_deg": {"H84–Cl83–Ge50": 70, "Si42–Ge50–Cl83": 71, "Cl83–H84–Si42": 166, "Ge50–Si42–H84": 49}, "imaginary_wavenumber_per_cm": 465, "bonded_neighbours_Å": {"Si42": "Si49 2.38, Si34 2.38, Si37 2.40", "Ge50": "Cl81 2.17, Cl74 2.19, Cl83 2.51, Si47 2.42", "Cl83": "H84 1.43, Ge50 2.51", "H84": "Cl83 1.43"}, "hirshfeld_charges_e": {"Si42": -0.05, "Ge50": 0.27, "Cl83": 0.02, "H84": 0.02}, "gap_eV": {"r²SCAN+rVV10": 0.68, "HSE06-D3(BJ)": 1.06}, "dipole_e_Å": -0.82}, {"state": "the path's end", "is": "a minimum", "energy_eV": -0.43, "lengths_Å": {"Ge50–Cl83": 2.15, "Si42–H84": 1.48, "Cl83–H84": 2.71, "Ge50–Si42": 3.98}, "stiff_vibrations_per_cm": [2197], "bonded_neighbours_Å": {"Si42": "H84 1.48, Si37 2.35, Si34 2.35, Si49 2.35", "Ge50": "Cl81 2.15, Cl83 2.15, Cl74 2.15, Si47 2.44", "Cl83": "Ge50 2.15", "H84": "Si42 1.48"}, "hirshfeld_charges_e": {"Si42": 0.04, "Ge50": 0.29, "Cl83": -0.08, "H84": -0.09}, "gap_eV": {"r²SCAN+rVV10": 1.59, "HSE06-D3(BJ)": 2.0}, "dipole_e_Å": -0.91}]}, "structures": {"about": "Positions in Å of the reacting groups and the atoms that hold them, with the vacuum along +z. The minima and saddles are r²SCAN+rVV10's. The slab is periodic in its plane, so two bonded atoms may be printed a cell apart.", "the path's start": "Si34 5.53 8.33 12.67; Si37 8.31 5.54 12.41; Si42 6.96 6.83 13.88; Si47 9.79 9.65 13.94; Si49 6.03 5.09 15.15; Ge50 8.34 8.25 15.27; Cl74 6.83 9.64 16.00; Cl81 8.92 7.68 17.30; Cl83 5.90 8.43 19.48; H84 6.88 8.31 18.67", "the saddle": "Si34 5.56 8.26 12.66; Si37 8.28 5.60 12.49; Si42 7.03 6.96 14.01; Si47 9.89 9.78 13.91; Si49 6.01 5.08 15.04; Ge50 8.71 8.99 15.87; Cl74 8.25 11.01 16.57; Cl81 10.07 8.29 17.40; Cl83 6.73 8.13 17.15; H84 6.83 7.46 15.90", "the path's end": "Si34 5.52 8.32 12.57; Si37 8.28 5.50 12.34; Si42 6.96 6.85 13.72; Si47 9.84 9.77 14.09; Si49 6.04 5.16 15.08; Ge50 8.82 9.29 16.25; Cl74 8.46 11.31 16.91; Cl81 10.17 8.40 17.67; Cl83 6.93 8.35 16.67; H84 8.04 7.69 14.29"}, "notes_on_the_results": {"doubts": ["The layer is crowded, with a Cl of the reacting atom 2.96 Å from another atom's, and the energies include that strain or its relief."]}, "run_times": ["search for the lowest product with the learned potential PET-MAD and D3(BJ), 2 runs (82 to 84 atoms): 205 to 208 s each on 16 vCPUs (AMD EPYC).", "relaxations with the learned potential PET-MAD and D3(BJ) (82 atoms): 117 s on 8 vCPUs (AMD EPYC).", "search for the step's paths with the learned potential PET-MAD and D3(BJ) (84 atoms): 1,068 s on 16 vCPUs (AMD EPYC).", "starts for a second search with the learned potential PET-MAD and D3(BJ) (84 atoms): 183 s on 8 vCPUs (AMD EPYC).", "searches for saddles and their ends with a learned potential, and not DFT (84 atoms): 33 s on one shared H100.", "single points on a second search's paths with the learned potential PET-MAD and D3(BJ) (84 atoms): 65 s on 4 vCPUs (AMD EPYC).", "first guesses at the step's saddles with the learned potential PET-MAD and D3(BJ) (84 atoms): 191 s on 16 vCPUs (AMD EPYC).", "relaxations with a learned potential, and not DFT (84 atoms): 41 s on one shared H100.", "checks of the proposed structures with the learned potential PET-MAD and D3(BJ) (84 atoms): 25 s on 8 vCPUs (Intel Xeon).", "single points of a molecule or a capped cluster in HSE06-D3(BJ), ωB97M-V, r²SCAN+rVV10, in a triple-zeta basis, in PySCF, 2 runs (2 to 20 atoms): 6 to 156 s each on 8 vCPUs (AMD EPYC).", "CCSD(T) of a molecule or a capped cluster in a triple-zeta basis, with MP2 in a quadruple-zeta one, in PySCF, 4 runs (20 to 22 atoms): 960 to 2,482 s each on 16 vCPUs (AMD EPYC, Intel Xeon).", "CCSD(T) of a molecule or a capped cluster in a triple-zeta basis, with MP2 in a quadruple-zeta one, in PySCF (2 atoms): 8 s on 8 vCPUs (AMD EPYC).", "single points of a molecule or a capped cluster in HSE06-D3(BJ), ωB97M-V, r²SCAN+rVV10, in a triple-zeta basis, in PySCF, 3 runs (22 atoms): 132 to 171 s each on 16 vCPUs (AMD EPYC)."]}